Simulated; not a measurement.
{"step": "Zr(N(CH3)2)3(Cp)* + H* → Zr(N(CH3)2)3* + CpH*", "abbreviations": {"CpH": "cyclopentadiene, C5H6", "Cp": "cyclopentadienyl, C5H5"}, "face": "ZrSi₂(021)", "about": "Part of a network of reactions for the thermal atomic layer deposition of ZrSi2 on itself. The slab was cut from the crystal at rev-vdW-DF2's lattice (a = 3.698, b = 14.789, c = 3.674 Å), and is 8.9 Å thick, with its lowest 56% of atoms held and Si outermost. In rev-vdW-DF2 it had the lowest surface energy, by only 2.8%, of 36 endings of 9 low-index faces that aren't polar, each in its smallest cell, at chemical potentials midway between those of the film's equilibria with its two neighbouring solids. In rev-vdW-DF2's tests of this slab with Cl, CO and an adatom, a finer k-mesh than the energies' moved an energy of adsorption by up to 0.02 eV (1.3%), a wider cell (where the site was the same) by 0.03 eV (2.3%), and more held layers by 0.10 eV (7.1%), where the percentages are of those energies' mean size. By rev-vdW-DF2's static energies this ending would take up more Si even at the film's Si-poor limit, so a lone fragment here binds to a face that would probably be partly covered.", "method": "Plane-wave PAW DFT in our DFT code. rev-vdW-DF2 made the structures and vibrations, from starts that learned potentials proposed, and r²SCAN+rVV10, optB88-vdW and RPBE are single points on those structures. optB88-vdW is close kin to rev-vdW-DF2, so their agreement shows little, and RPBE has no dispersion, so it binds large fragments too weakly. A star marks what is adsorbed. Each fragment is alone in its cell on a clean face, where a film that grows is crowded and rough. Energies are electronic, with no zero-point energy unless they say so. The slab is Zr30Si60, with its lowest 50 atoms held, in a cell of 1.53 nm² by 30 Å, with a dipole correction. Its k-mesh is 2×2 shifted for structures and 2×2 shifted for energies, which are extrapolated from a Gaussian smearing of 0.2 eV. Each energy had a search for lower electronic states. rev-vdW-DF2's also tested for a magnet, and the other methods have spin only where it found one. Wavenumbers are with the slab held still, so by the reduced mass the stretch of a bond to one of its atoms is too low, by up to about half where that atom is much the lighter. Reactants and products are each at their lowest found, and apart, from runs that aren't among those timed here. For a metal complex that any cycle doses, a whole silane, H2, O2, O3 and N2O, that is only among the forms in which it lands from the gas. Atoms count as bonded within 1.22 times the sum of their covalent radii plus 0.1 Å, and hollows of different stacking aren't told apart.", "search": "The learned potential PET-MAD began 64 scans, and refined the lowest. Another learned potential climbed from 32 copies of the lowest tops. DFT tried 3 of the lowest paths, and a lower one may exist. Moves between sites and conformers are taken to be faster than the step. One calculator jumped between all these structures, which is the likely cause of any warning on its trajectory's energy.", "known_errors": ["Against 15 barriers of small molecules on Ru, Rh, Ir and NiAl, derived from measurements (three are those of functionals that match molecular beams, one of them RPBE), the mean absolute error was 0.41 eV (46% of the mean size) in rev-vdW-DF2, 0.50 (55%) in r²SCAN+rVV10, 0.35 (39%) in optB88-vdW and 0.16 (18%) in RPBE. On average rev-vdW-DF2 put the 7 from the gas 0.56 eV (77%) too low, the 5 splittings on the surface 0.29 eV (31%) too low and the 3 recombinations 0.28 eV (22%) too high. In rev-vdW-DF2, 29 differences between them of over 0.2 eV (0.87 on average) were 58% off, and 86% had the right sign. So rev-vdW-DF2 missed our pass mark (0.2 eV and 25%, with differences under 50% off and 85% right in sign). RPBE met it. Trends between faces are barely tested. No measured case had a halogen, a precursor or a large ligand, or was on Mo or a silicide.", "In all 26 whole reactions that were checked against tabulated enthalpies (of metal halides, carbonyls and RuO₄), all four methods put the way from the gaseous precursor to the film too far uphill, by a mean 1.6 to 1.9 eV a molecule (47% to 57% of the mean size). Their spread doesn't show this error, and how it's shared among the steps is unknown.", "A random 162 steps were searched again on PET-MAD alone, about three times as hard and from another seed. In rev-vdW-DF2 its top was over 0.1 eV lower (about 14% of a typical barrier) in 24, and that much higher in 11. Only 10 of the lower ones were converged saddles that lead to the products, and those were at most 0.5 eV lower.", "As a test of the program alone, VASP made r²SCAN+rVV10 single points on the same structures for 1099 steps of smaller fragments without spin. Its barriers differed from our DFT code's by a mean 0.004 eV (0.6% of their mean size), and by at most 0.03."], "outcome": "On the lowest proposed path DFT couldn't converge this step's saddle, so the barrier is only an estimate, which may be too high or too low. The top is no stationary point: DFT relaxed it with its reacting coordinates held where PET-MAD's path was highest, and with springs on any other bond within the adsorbate that was about to part. Its distances from the slab were held too, as a first relaxation slid away from that point or was otherwise unsound. ", "reaction_energy_eV": {"rev-vdW-DF2": -0.59, "r²SCAN+rVV10": -0.66, "optB88-vdW": -0.41, "RPBE": 0.08, "range": "0.74 eV, 170% of their mean size (0.25 eV without RPBE)", "signs": "differ, but only by RPBE's"}, "in_rev-vdW-DF2": {"apart": {"Zr(N(CH3)2)3(Cp)*": "N to 1 Si", "H*": "H to 1 Si and 1 Zr", "Zr(N(CH3)2)3*": "Zr to 4 Si and 2 Zr; N to 1 Si (×2)", "CpH*": "C to 1 Si (×2)"}, "at_the_top": {"bonds_to_the_slab_Å": {"C37–Si(s)": [2.1], "H39–Si(s)": [1.7], "H39–Zr(s)": [2.09]}, "own_bonds_Å": {"Zr1–N6": 2.03, "C2–N6": 1.45, "N6–C7": 1.46, "Zr1–N15": 2.02, "C11–N15": 1.45, "N15–C16": 1.46, "Zr1–N24": 2.03, "C20–N24": 1.45, "N24–C25": 1.45, "C29–C31": 1.39, "C31–C33": 1.42, "Zr1–C35": 2.77, "C33–C35": 1.4, "C29–C37": 1.47, "C35–C37": 1.47}, "bader_charge_e": -0.62, "bader_charges_e": {"Zr1": 2.17, "C2": 0.36, "N6": -1.15, "C7": 0.33, "C11": 0.34, "N15": -1.16, "C16": 0.32, "C20": 0.35, "N24": -1.16, "C25": 0.32, "C29": -0.12, "C31": -0.05, "C33": -0.05, "C35": -0.21, "C37": -0.51}, "work_function_eV": {"clean": 4.93, "with_it": 3.37}, "d_band_centre_of_the_bonded_atoms_when_clean_eV": 1.29, "largest_move_of_a_slab_atom_Å": 0.24}}, "notes": ["Zr(N(CH3)2)3(Cp)* is taken as it lands from the gas, with no full bond from its Zr to the slab. A form with one may be much lower, and may be the one in which it lands on another face.", "Whatever has over nine atoms other than H is in a wider cell than the rest. Each energy is taken against its own cell's clean slab."], "run_times": ["a search for a fragment's poses with the learned potential PET-MAD (128 atoms): 1,498 s on 16 vCPUs (AMD EPYC).", "a search for a step's saddles with the learned potential PET-MAD (129 atoms): 6,621 s on 16 vCPUs (AMD EPYC).", "rev-vdW-DF2 search for a saddle and its ends in our DFT code, with the learned potential PET-MAD choosing the steps (129 atoms): 12,522 s on 16 vCPUs (Intel Xeon).", "rev-vdW-DF2 relaxation of a slab in our DFT code (90 atoms): 52 s on 16 vCPUs (AMD EPYC).", "rev-vdW-DF2 single point on a slab in our DFT code, with a search for lower electronic states, 3 runs (90 to 129 atoms): 37 to 309 s each on 16 vCPUs (AMD EPYC, Intel Xeon).", "r²SCAN+rVV10 single point on a slab in our DFT code, with a search for lower electronic states, 2 runs (90 to 129 atoms): 148 to 193 s each on 16 vCPUs (AMD EPYC, Intel Xeon).", "optB88-vdW single point on a slab in our DFT code, with a search for lower electronic states, 2 runs (90 to 129 atoms): 37 to 78 s each on 16 vCPUs (AMD EPYC, Intel Xeon).", "RPBE single point on a slab in our DFT code, with a search for lower electronic states, 2 runs (90 to 129 atoms): 29 to 56 s each on 16 vCPUs (AMD EPYC, Intel Xeon).", "searches for saddles and their ends with a learned potential, and not DFT (129 atoms): 33 s on one shared H100.", "rev-vdW-DF2 relaxation of a held top in our DFT code, with the learned potential PET-MAD choosing the steps (129 atoms): 152 s on 16 vCPUs (Intel Xeon).", "rev-vdW-DF2 force constants of an adsorbate by finite differences in our DFT code, 7 runs (129 atoms): 572 to 1,886 s each on 16 vCPUs (AMD EPYC, Intel Xeon)."]}